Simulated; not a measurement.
{"series": "Competing phases: rutile TiO₂ with 2 Y for Ti and 1 M for Ti in 8 formula units, in the lowest arrangement found, stress-free", "what_changes": "M", "about": "These values are gathered from the members' own records, and the series may have further members that aren't given here. A pair of members is compared in the methods that have both. The methods disagree on it if two put it in opposite orders, each by more than any stated margin, and it's otherwise too close to tell if one is within that margin. Signs are counted likewise. A percentage is null where the mean size is within the margin. Agreement between methods doesn't show that they're right.", "quantities": [{"quantity": "the anatase phase's energy over the rutile one's, in meV per formula unit", "methods_and_checks": ["DFT in VASP at 0 K, in small ordered cells, from structures that the learned potential PET-MAD proposed. Each functional has its own relaxations, but for HSE06, which is on the r²SCAN+rVV10 structures. Of the checks against measurements that bear on such cells, r²SCAN+rVV10 passed none and missed 1, as the members' records say. A doped cell is one arrangement in one shape of cell, either of which can decide the sign of a change. Every method here puts undoped anatase, brookite and α-PbO₂-type TiO₂ below rutile, though all three are measured to lie above it."], "members": [{"member": "Mo", "note": "As the cell repeats, its added Mo and Y atoms form endless rows of sites under 4.7 Å apart. The anatase cell is partly rebuilt, since its framework has 2 bonds that the ideal phase lacks.", "r²SCAN+rVV10": -67.2, "PBEsol": -91.7, "LDA": -95.3, "HSE06": -104.1}, {"member": "W", "note": "As the cell repeats, its added W and Y atoms form endless rows of sites under 4.7 Å apart. The anatase cell is partly rebuilt, since its framework has 2 bonds that the ideal phase lacks.", "r²SCAN+rVV10": -82.3, "PBEsol": -104.0, "LDA": -101.5, "HSE06": -124.8}], "agreement": {"margin": 1.5, "all methods": {"on_each_member's_sign": {"agree": 2, "disagree": 0}, "on_each_pair's_order": {"agree": 1, "disagree": 0}}, "PBEsol against r²SCAN+rVV10": {"on_each_member's_sign": {"agree": 2, "disagree": 0}, "on_each_pair's_order": {"agree": 1, "disagree": 0}, "mean_difference": -23.1, "mean_absolute_difference_as_percent_of_the_mean_size": 30.9, "mean_absolute_difference_in_changes_between_members_as_percent_of_their_mean_size": 18.5}, "LDA against r²SCAN+rVV10": {"on_each_member's_sign": {"agree": 2, "disagree": 0}, "on_each_pair's_order": {"agree": 1, "disagree": 0}, "mean_difference": -23.6, "mean_absolute_difference_as_percent_of_the_mean_size": 31.6, "mean_absolute_difference_in_changes_between_members_as_percent_of_their_mean_size": 58.9}, "HSE06 against r²SCAN+rVV10": {"on_each_member's_sign": {"agree": 2, "disagree": 0}, "on_each_pair's_order": {"agree": 1, "disagree": 0}, "mean_difference": -39.7, "mean_absolute_difference_as_percent_of_the_mean_size": 53.1, "mean_absolute_difference_in_changes_between_members_as_percent_of_their_mean_size": 37.1}}}, {"quantity": "the α-PbO₂-type phase's energy over the rutile one's, in meV per formula unit", "methods_and_checks": ["DFT in VASP at 0 K, in small ordered cells, from structures that the learned potential PET-MAD proposed. Each functional has its own relaxations, but for HSE06, which is on the r²SCAN+rVV10 structures. Of the checks against measurements that bear on such cells, r²SCAN+rVV10 passed none and missed 1, as the members' records say. A doped cell is one arrangement in one shape of cell, either of which can decide the sign of a change. Every method here puts undoped anatase, brookite and α-PbO₂-type TiO₂ below rutile, though all three are measured to lie above it."], "members": [{"member": "Mo", "note": "As the cell repeats, its added Mo and Y atoms form endless rows of sites under 4.7 Å apart. The α-PbO₂-type cell is partly rebuilt, since its framework has 4 bonds that the ideal phase lacks.", "r²SCAN+rVV10": -203.0, "PBEsol": -175.8, "LDA": -229.8, "HSE06": -136.0}, {"member": "W", "note": "As the cell repeats, its added W and Y atoms form endless rows of sites under 4.7 Å apart. The α-PbO₂-type cell is partly rebuilt, since its framework has 4 bonds that the ideal phase lacks.", "r²SCAN+rVV10": -233.0, "PBEsol": -202.3, "LDA": -250.8, "HSE06": -173.1}], "agreement": {"margin": 1.5, "all methods": {"on_each_member's_sign": {"agree": 2, "disagree": 0}, "on_each_pair's_order": {"agree": 1, "disagree": 0}}, "PBEsol against r²SCAN+rVV10": {"on_each_member's_sign": {"agree": 2, "disagree": 0}, "on_each_pair's_order": {"agree": 1, "disagree": 0}, "mean_difference": 28.9, "mean_absolute_difference_as_percent_of_the_mean_size": 13.3, "mean_absolute_difference_in_changes_between_members_as_percent_of_their_mean_size": 11.7}, "LDA against r²SCAN+rVV10": {"on_each_member's_sign": {"agree": 2, "disagree": 0}, "on_each_pair's_order": {"agree": 1, "disagree": 0}, "mean_difference": -22.3, "mean_absolute_difference_as_percent_of_the_mean_size": 10.2, "mean_absolute_difference_in_changes_between_members_as_percent_of_their_mean_size": 30.0}, "HSE06 against r²SCAN+rVV10": {"on_each_member's_sign": {"agree": 2, "disagree": 0}, "on_each_pair's_order": {"agree": 1, "disagree": 0}, "mean_difference": 63.5, "mean_absolute_difference_as_percent_of_the_mean_size": 29.1, "mean_absolute_difference_in_changes_between_members_as_percent_of_their_mean_size": 23.7}}}]}